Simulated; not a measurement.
{"material": "I4₁md NbP(001) on C2/m NbSb₂(20-1)", "family": "joints between two conductors", "design": {"substrate": "NbSb2", "film": "NbP", "fit": 1}, "method": "One abrupt interface between two stoichiometric slabs in vacuum, at 0 K, with the film strained to the substrate. Indices are on the axes of each space group's standard setting. Each crystal was relaxed beforehand in r²SCAN+rVV10 in VASP. The learned potential PET-MAD ranked its faces and endings, and with D3 chose the arrangement, and but for magnetic metals and some other magnets set the film's thinning and inner displacements and each slab's far face, which DFT holds as they are. On earlier builds of our DFT code (PAW, 480 eV, dipole correction), r²SCAN+rVV10 first relaxed up to 6 Å on each side of the interface, and the same atoms of each slab alone, for up to three pairs of endings. The reported pair is the one that then had the highest work of separation less the cost of its two cuts, which is the potential's less what the bare slabs gain in DFT. The (001) of NbP is cut with its metal outermost. Wherever its bare slab's outer plane isn't yet wholly of P, the method starts that slab again with its outer bilayer slid and turned over, so that each Nb lies over an atom of P in the next bilayer, and each P over one of Nb. The film is then joined to the substrate again. PET-MAD, with D3, tries 48 placings of the two relaxed slabs as rigid bodies, and r²SCAN+rVV10 relaxes the best. That cell ends 0.78 J/m² above the first, so the first is reported. In the reported joined cell, NbP's outer plane is still wholly of Nb. The other bare slab is the search's own, and may not be its lowest.", "check_against_measurements": {"summary": "The works were compared with published values for 30 pairs. The 6 pairs of solid elements, whose values rest on estimated surface energies, were 0.27 J/m² off (root mean square), but the 24 of a metal on a carbide, nitride or boride, mostly measured as liquid drops and then raised by 28% (the median by which the solid metals' calculated surface energies exceed their liquids' measured surface tensions), were 1.3 J/m² too high on average, and their differences hardly beat predicting none (1.15 against 1.26 J/m²). The work functions of 41 faces, nearly all of elements, were 0.31 eV off, and 0.11 eV too low on average. Works between other compounds, and the distance, are unchecked. About a fifth of the library was added after this comparison: most of its magnets, ordered alloys and semimetals, every crystal of over 24 atoms, and those with Pr, Nd or a noble gas.", "properties": {"work of separation": {"bar": "missed, with an error in a change of 1.18 J/m², against a bar of 0.45 and 1.44 for predicting no change", "least_change_taken_as_resolved": "1.45 J/m²"}, "contact potential": {"bar": "missed, with an error in a change of 0.41 eV, against a bar of 0.30 and 0.82 for predicting no change", "least_change_taken_as_resolved": "0.45 eV"}}}, "warnings": ["Nothing tests how far the two crystals would react in time, or whether this interface could be grown. Other faces, endings or oxygen contents can give very different values."], "caution": "Some of these results are doubtful; see the notes after them.", "substrate": {"formula": "NbSb2", "space_group": "C2/m", "lattice_lengths_A": [10.262, 3.658, 8.371], "face": "(20-1)", "cells_in_the_ending": 1, "outer_planes_before_relaxing": "Sb, Sb at 0.3 Å, Nb at 1.0 Å, Nb at 2.1 Å", "on_the_relaxed_bare_face": "each element's outermost atom lies at a depth of 0.0 Å for Sb and 1.0 Å for Nb", "bare_work_function_eV": 4.83}, "film": {"formula": "NbP", "space_group": "I4_1md", "lattice_lengths_A": [3.334, 3.334, 11.399], "face": "(001)", "cells_in_the_ending": 1, "outer_planes_before_relaxing": "Nb, P at 0.9 Å, Nb at 2.8 Å", "on_the_relaxed_bare_face": "each element's outermost atom lies at a depth of 0.0 Å for P and 0.9 Å for Nb", "note": "The lattice lengths are the unstrained crystal's, and the bare levels the strained film's.", "bare_work_function_eV": 4.59}, "fit": "10 cells of NbP(001) on 4 of NbSb₂(20-1), with [2-10] along [010], in 106.9 Å² and 172 atoms; the film is strained by −1.9% and −2.0% in the plane and +1.9% along its normal", "values": {"work_of_separation_J_per_m2": 1.73, "shortest_distance_across_A": 2.65, "contact_potential_eV": -0.23}, "standard_errors": {}, "definitions": {"work_of_separation_J_per_m2": "The energy to part the interface into two relaxed slabs, with the film still strained.", "shortest_distance_across_A": "The shortest distance between an atom of the substrate and one of the film.", "contact_potential_eV": "The film's work function less the substrate's, on the bare faces that join."}, "search": ["the learned potential PET-MAD, with D3's dispersion, relaxed 32 placings, and has a work of separation of 3.22 J/m² for this one, against its own bare slabs", "NbSb₂ ends, before relaxing and in one cell of its face, in Sb, Sb at 0.3 Å, Nb at 1.0 Å, Nb at 2.1 Å", "NbP ends, before relaxing and in one cell of its face, in Nb, P at 0.9 Å, Nb at 2.8 Å"], "other_endings": [], "bonding": "shortest distance across 2.65 Å (Nb–Sb, the film's atom first); contacts within 1.17 times their covalent radii and 0.7 Å of both atoms' shortest: Nb–Sb 16.8 per nm² at 2.65–3.34 Å, Nb–Nb 3.7 per nm² at 3.16–3.42 Å", "structure": {"cell_A": [[-7.316, 0.0, 0.0], [0.0, -14.609, 0.0], [0.0, 0.0, 40.96]], "symbols": "Sb Sb Nb Nb Sb Sb Sb Sb Nb Nb Sb Sb Sb Sb Nb Nb Sb Sb Sb Sb Nb Nb Sb Sb Sb Sb Nb Nb Sb Sb Sb Sb Nb Nb Sb Sb Sb Sb Nb Nb Sb Sb Sb Sb Nb Nb Sb Sb Sb Sb Nb Nb Sb Sb Sb Sb Nb Nb Sb Sb Sb Sb Nb Nb Sb Sb Sb Sb Nb Nb Sb Sb P Nb P Nb P Nb P Nb P Nb P Nb P Nb P Nb P Nb P Nb P Nb P Nb P Nb P Nb P Nb P Nb P Nb P Nb P Nb P Nb P Nb P Nb P Nb P Nb P Nb P Nb P Nb P Nb P Nb P Nb P Nb P Nb P Nb P Nb P Nb P Nb P Nb P Nb P Nb P Nb P Nb P Nb P Nb P Nb P Nb P Nb P Nb P Nb P Nb P Nb", "substrate_atoms": 72, "positions_from_the_learned_potential_A": [[-5.49, -0.78, 6.56], [-5.49, -4.89, 6.81], [-3.67, -2.78, 7.63], [-5.49, -7.18, 8.72], [-3.66, -5.09, 9.27], [-5.49, -1.94, 9.66], [-3.66, -0.05, 11.63], [-3.66, -4.21, 11.95], [-5.49, -2.12, 12.59], [-3.66, -6.5, 13.74], [-5.49, -4.41, 14.38], [-3.66, -1.27, 14.7], [-3.66, -6.67, 16.68], [-5.5, -3.56, 17.04], [-3.66, -1.48, 17.59], [-5.45, -5.8, 18.8], [-3.61, -3.74, 19.54], [-5.44, -0.65, 19.8], [-1.83, -0.78, 6.56], [-1.83, -4.89, 6.81], [-0.01, -2.78, 7.63], [-1.83, -7.18, 8.72], [-0.01, -5.09, 9.27], [-1.83, -1.94, 9.66], [-7.32, -0.05, 11.63], [-7.32, -4.21, 11.95], [-1.83, -2.12, 12.59], [-7.32, -6.5, 13.74], [-1.83, -4.41, 14.38], [-7.32, -1.27, 14.7], [-7.31, -6.63, 16.69], [-1.8, -3.57, 17.06], [-7.3, -1.46, 17.65], [-1.89, -5.85, 18.85], [-0.02, -3.74, 19.74], [-1.87, -0.58, 19.6], [-3.66, -8.09, 6.56], [-3.66, -12.2, 6.81], [-1.84, -10.09, 7.63], [-3.66, -14.48, 8.72], [-1.84, -12.4, 9.27], [-3.66, -9.25, 9.66], [-1.83, -7.35, 11.63], [-1.83, -11.51, 11.95], [-3.66, -9.43, 12.59], [-1.83, -13.8, 13.74], [-3.66, -11.72, 14.38], [-1.83, -8.57, 14.7], [-1.84, -14.0, 16.68], [-3.67, -10.87, 17.03], [-1.79, -8.75, 17.55], [-3.59, -13.13, 18.87], [-1.79, -10.9, 19.44], [-3.73, -8.09, 19.52], [-0.01, -8.09, 6.56], [-0.0, -12.2, 6.81], [-5.49, -10.09, 7.63], [-0.0, -14.48, 8.72], [-5.49, -12.4, 9.27], [-0.0, -9.25, 9.66], [-5.49, -7.35, 11.63], [-5.49, -11.51, 11.95], [-0.0, -9.43, 12.59], [-5.49, -13.8, 13.74], [-7.32, -11.72, 14.38], [-5.49, -8.57, 14.7], [-5.48, -13.98, 16.72], [-7.31, -10.89, 17.02], [-5.53, -8.79, 17.56], [-0.04, -13.14, 18.81], [-5.51, -11.15, 19.54], [-7.25, -7.82, 19.63], [-1.18, -13.84, 34.4], [-3.38, -14.57, 33.47], [-0.45, -12.38, 31.52], [-2.65, -13.11, 30.53], [-6.31, -13.11, 28.62], [-1.19, -13.84, 27.64], [-7.05, -14.58, 25.73], [-1.91, -0.7, 24.7], [-1.12, -13.89, 22.76], [-3.41, -14.54, 21.9], [-2.65, -2.16, 34.4], [-4.84, -2.89, 33.47], [-1.92, -0.69, 31.52], [-4.11, -1.42, 30.53], [-0.45, -1.42, 28.62], [-2.65, -2.15, 27.64], [-1.2, -2.88, 25.72], [-3.39, -3.6, 24.71], [-2.64, -2.15, 22.76], [-4.9, -2.83, 21.88], [-5.57, -0.69, 34.4], [-0.45, -1.43, 33.47], [-4.84, -13.84, 31.52], [-7.04, -14.57, 30.53], [-3.38, -14.57, 28.62], [-5.58, -0.69, 27.64], [-4.11, -1.42, 25.72], [-6.31, -2.15, 24.76], [-5.59, -0.66, 22.88], [-0.38, -1.48, 21.81], [-1.18, -6.54, 34.4], [-3.38, -7.27, 33.47], [-0.45, -5.07, 31.52], [-2.65, -5.8, 30.53], [-6.31, -5.8, 28.62], [-1.19, -6.53, 27.64], [-7.03, -7.26, 25.74], [-1.91, -7.98, 24.77], [-1.18, -6.51, 22.85], [-3.37, -7.22, 22.01], [-4.11, -5.08, 34.4], [-6.3, -5.81, 33.47], [-3.38, -3.61, 31.52], [-5.57, -4.34, 30.53], [-1.92, -4.34, 28.62], [-4.11, -5.07, 27.64], [-2.65, -5.78, 25.72], [-4.85, -6.51, 24.74], [-4.18, -5.04, 22.78], [-6.37, -5.83, 21.79], [-7.04, -3.62, 34.4], [-1.91, -4.35, 33.47], [-6.31, -2.15, 31.52], [-1.18, -2.88, 30.53], [-4.84, -2.88, 28.62], [-7.04, -3.61, 27.64], [-5.57, -4.33, 25.73], [-0.45, -5.07, 24.76], [-7.04, -3.64, 22.86], [-1.92, -4.37, 21.86], [-2.65, -9.46, 34.4], [-4.84, -10.19, 33.47], [-1.92, -8.0, 31.52], [-4.11, -8.73, 30.53], [-0.45, -8.73, 28.62], [-2.65, -9.46, 27.64], [-1.19, -10.2, 25.73], [-3.4, -10.93, 24.77], [-2.65, -9.46, 22.9], [-4.81, -10.12, 21.98], [-5.57, -8.0, 34.4], [-0.45, -8.73, 33.47], [-4.84, -6.53, 31.52], [-7.04, -7.27, 30.53], [-3.38, -7.26, 28.62], [-5.58, -8.0, 27.64], [-4.11, -8.71, 25.73], [-6.3, -9.46, 24.75], [-5.59, -7.95, 22.85], [-0.47, -8.78, 22.11], [-4.11, -12.38, 34.4], [-6.3, -13.11, 33.47], [-3.38, -10.92, 31.52], [-5.57, -11.65, 30.53], [-1.92, -11.65, 28.62], [-4.11, -12.38, 27.64], [-2.65, -13.13, 25.72], [-4.85, -13.83, 24.76], [-4.12, -12.37, 22.83], [-6.25, -13.09, 21.77], [-7.04, -10.92, 34.4], [-1.91, -11.65, 33.47], [-6.31, -9.46, 31.52], [-1.18, -10.19, 30.53], [-4.84, -10.19, 28.62], [-7.04, -10.92, 27.64], [-5.59, -11.65, 25.74], [-0.45, -12.4, 24.74], [-6.99, -10.97, 22.84], [-1.91, -11.68, 21.98]], "relaxed_positions_A": [[-5.49, -0.78, 6.56], [-5.49, -4.89, 6.81], [-3.67, -2.78, 7.63], [-5.49, -7.18, 8.72], [-3.66, -5.09, 9.27], [-5.49, -1.94, 9.66], [-3.66, -0.05, 11.63], [-3.66, -4.21, 11.95], [-5.49, -2.12, 12.59], [-3.66, -6.5, 13.74], [-5.49, -4.41, 14.38], [-3.66, -1.27, 14.7], [-3.65, -6.69, 16.69], [-5.51, -3.54, 17.09], [-3.65, -1.46, 17.65], [-5.45, -5.8, 18.81], [-3.6, -3.76, 19.59], [-5.44, -0.63, 19.83], [-1.83, -0.78, 6.56], [-1.83, -4.89, 6.81], [-0.01, -2.78, 7.63], [-1.83, -7.18, 8.72], [-0.01, -5.09, 9.27], [-1.83, -1.94, 9.66], [-7.32, -0.05, 11.63], [-7.32, -4.21, 11.95], [-1.83, -2.12, 12.59], [-7.32, -6.5, 13.74], [-1.83, -4.41, 14.38], [-7.32, -1.27, 14.7], [-7.31, -6.64, 16.69], [-1.8, -3.56, 17.09], [-7.31, -1.45, 17.68], [-1.87, -5.83, 18.87], [-0.04, -3.74, 19.82], [-1.86, -0.54, 19.64], [-3.66, -8.09, 6.56], [-3.66, -12.2, 6.81], [-1.84, -10.09, 7.63], [-3.66, -14.48, 8.72], [-1.84, -12.4, 9.27], [-3.66, -9.25, 9.66], [-1.83, -7.35, 11.63], [-1.83, -11.51, 11.95], [-3.66, -9.43, 12.59], [-1.83, -13.8, 13.74], [-3.66, -11.72, 14.38], [-1.83, -8.57, 14.7], [-1.85, -14.0, 16.67], [-3.66, -10.86, 17.07], [-1.8, -8.74, 17.6], [-3.61, -13.11, 18.88], [-1.78, -10.9, 19.52], [-3.7, -8.03, 19.56], [-0.01, -8.09, 6.56], [-0.0, -12.2, 6.81], [-5.49, -10.09, 7.63], [-0.0, -14.48, 8.72], [-5.49, -12.4, 9.27], [-0.0, -9.25, 9.66], [-5.49, -7.35, 11.63], [-5.49, -11.51, 11.95], [0.0, -9.43, 12.59], [-5.49, -13.8, 13.74], [-7.32, -11.72, 14.38], [-5.49, -8.57, 14.7], [-5.48, -13.99, 16.73], [-7.33, -10.87, 17.03], [-5.52, -8.77, 17.6], [-0.04, -13.14, 18.8], [-5.56, -11.15, 19.57], [-7.25, -7.8, 19.65], [-1.2, -13.86, 34.5], [-3.39, -14.59, 33.57], [-0.46, -12.4, 31.62], [-2.66, -13.13, 30.63], [-6.32, -13.13, 28.72], [-1.2, -13.86, 27.74], [-7.06, -14.6, 25.83], [-1.92, -0.72, 24.79], [-1.12, -13.91, 22.84], [-3.44, -14.57, 21.97], [-2.66, -2.17, 34.5], [-4.85, -2.91, 33.57], [-1.93, -0.71, 31.62], [-4.12, -1.44, 30.63], [-0.47, -1.44, 28.72], [-2.66, -2.17, 27.74], [-1.21, -2.9, 25.82], [-3.41, -3.62, 24.79], [-2.67, -2.18, 22.85], [-4.93, -2.83, 21.92], [-5.59, -0.71, 34.5], [-0.46, -1.44, 33.57], [-4.85, -13.86, 31.62], [-7.05, -14.59, 30.63], [-3.39, -14.59, 28.72], [-5.59, -0.71, 27.74], [-4.12, -1.44, 25.81], [-6.33, -2.17, 24.84], [-5.63, -0.67, 22.95], [-0.4, -1.53, 21.86], [-1.2, -6.56, 34.5], [-3.39, -7.29, 33.57], [-0.46, -5.09, 31.62], [-2.66, -5.82, 30.63], [-6.32, -5.82, 28.72], [-1.2, -6.55, 27.74], [-7.04, -7.28, 25.83], [-1.92, -8.01, 24.86], [-1.19, -6.57, 22.93], [-3.38, -7.22, 22.07], [-4.12, -5.1, 34.5], [-6.32, -5.83, 33.57], [-3.39, -3.63, 31.62], [-5.58, -4.36, 30.63], [-1.93, -4.36, 28.72], [-4.13, -5.09, 27.74], [-2.67, -5.81, 25.82], [-4.86, -6.54, 24.82], [-4.22, -5.05, 22.86], [-6.41, -5.85, 21.82], [-7.05, -3.64, 34.5], [-1.93, -4.37, 33.57], [-6.32, -2.17, 31.62], [-1.2, -2.9, 30.63], [-4.86, -2.9, 28.72], [-7.05, -3.63, 27.74], [-5.58, -4.35, 25.83], [-0.47, -5.09, 24.85], [-7.06, -3.66, 22.94], [-1.93, -4.39, 21.94], [-2.66, -9.48, 34.5], [-4.85, -10.21, 33.57], [-1.93, -8.01, 31.62], [-4.12, -8.75, 30.63], [-0.47, -8.74, 28.72], [-2.66, -9.48, 27.74], [-1.19, -10.22, 25.82], [-3.4, -10.94, 24.85], [-2.67, -9.47, 22.97], [-4.81, -10.14, 22.0], [-5.59, -8.02, 34.5], [-0.46, -8.75, 33.57], [-4.85, -6.55, 31.62], [-7.05, -7.28, 30.63], [-3.39, -7.28, 28.72], [-5.59, -8.01, 27.74], [-4.12, -8.73, 25.83], [-6.31, -9.47, 24.83], [-5.61, -7.99, 22.92], [-0.49, -8.84, 22.12], [-4.12, -12.4, 34.5], [-6.32, -13.13, 33.57], [-3.39, -10.94, 31.62], [-5.58, -11.67, 30.63], [-1.93, -11.67, 28.72], [-4.13, -12.4, 27.74], [-2.65, -13.14, 25.82], [-4.86, -13.85, 24.84], [-4.12, -12.38, 22.92], [-6.25, -13.1, 21.8], [-7.05, -10.94, 34.5], [-1.93, -11.67, 33.57], [-6.32, -9.48, 31.62], [-1.2, -10.21, 30.63], [-4.86, -10.21, 28.72], [-7.05, -10.94, 27.74], [-5.59, -11.67, 25.83], [-0.46, -12.42, 24.82], [-6.98, -10.98, 22.92], [-1.91, -11.72, 22.06]], "largest_force_eV_per_A": 0.036}, "notes_on_the_results": {"warnings": ["NbSb₂ has few states at its Fermi level, which its faces, strain or doping can therefore move, and it's calculated without spin–orbit coupling.", "Alone, the slab of NbP has rearranged, moving an atom of Nb by 2.0 Å. Its bare levels are that slab's, and the work is measured against it.", "The new slab is one more start, and not a search of the face's reconstructions, and the second joined cell is one more placing. A lower joined cell would have a higher work, and could have another line-up and dipole. The comparison with measurements had each search's own bare slabs and joined cell, so it doesn't test a work that is found this way."]}, "run_times": ["structure search with the learned potential PET-MAD and D3 (172 atoms): 200 s on 16 vCPUs (AMD EPYC).", "r²SCAN+rVV10 relaxation of a slab in our DFT code, 3 runs (72 to 172 atoms): 96 to 607 s each on 16 vCPUs (AMD EPYC, Intel Xeon).", "r²SCAN+rVV10 single point of a slab in our DFT code (172 atoms): 536 s on 60 vCPUs (AMD EPYC).", "r²SCAN+rVV10 single point of a slab in our DFT code, 2 runs (72 to 100 atoms): 368 to 435 s each on 16 vCPUs (Intel Xeon).", "r²SCAN+rVV10 single point of a slab in our DFT code, 2 runs (172 atoms): 179 to 255 s each on 32 vCPUs (AMD EPYC, Intel Xeon).", "r²SCAN+rVV10 single point of a slab in our DFT code, 3 runs (72 to 100 atoms): 41 to 299 s each on 16 vCPUs (AMD EPYC, Intel Xeon).", "r²SCAN+rVV10 relaxation of a slab in our DFT code (100 atoms): 147 s on 8 vCPUs (Intel Xeon).", "search of a film's placings with the learned potential PET-MAD and D3 (172 atoms): 62 s on 16 vCPUs (Intel Xeon).", "r²SCAN+rVV10 relaxation of a slab in our DFT code (172 atoms): 426 s on 16 vCPUs (AMD EPYC)."]}